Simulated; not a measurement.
{"title": "On CdF₂(111), one Cd atom takes 2 NMe₂ in exchange for the surface's halide", "sort": "ligand exchange", "process": "A model of a step in thermal atomic layer etching. Materials and reagents are varied systematically, so this pair needn't be a known or workable etch.", "surface": "CdF₂(111). The reacting atom is one of the top Cd atoms, chosen for its low coordination. It starts with 7 F as neighbours, of which no F is terminal.", "notation": "Each energy is that of its equation's right side less the left, so it's negative where energy is released. What isn't in square brackets is a gas. NMe₂ is dimethylamide.", "series": [{"series": "On fluorides and fluorinated surfaces, a metal atom takes 2 NMe₂ in exchange for the surface's halide", "what_changes": "the surface", "here": "CdF₂(111)"}, {"series": "On the (111) face of a fluorite difluoride, a metal atom takes 2 NMe₂ in exchange for the surface's halide", "what_changes": "the compound", "here": "CdF₂"}, {"series": "On CdF₂(111), one Cd atom takes 2 of an anionic ligand in exchange for the surface's halide", "what_changes": "the ligand", "here": "NMe₂"}, {"series": "On CdF₂(111), one Cd atom takes one NMe₂ after another", "what_changes": "their number", "here": 2}, {"series": "On fluorides and fluorinated surfaces, a metal atom takes as many NMe₂ as its valence", "what_changes": "the surface", "here": "CdF₂(111)"}], "method": {"slab": "The slab was cut from the crystal, at r²SCAN+rVV10's lattice, as a stoichiometric and nonpolar one whose ending the learned potential PET-MAD chose. Both its sides were relaxed in r²SCAN+rVV10 before its lowest atoms were held. For this record DFT relaxed all but the 24 held atoms of the slab's 108 (Cd₃₆F₇₂), in a periodic cell of 13.14 by 13.14 Å at 60° (1.50 nm²) that is 27.5 Å high.", "dft": "Plane-wave PAW DFT in our DFT code, with a cutoff of 570 eV (around which the plane waves fade out), the Γ point alone, Gaussian smearing of 0.02 eV and a dipole correction. Each gas is one molecule in a box, at the same cutoff. Structures were converged on r²SCAN+rVV10's own forces, to 0.03 eV/Å unless a doubt says otherwise, by our optimiser, in which a learned potential only chooses the next point. Each energy is then a single point with a search for lower electronic states, magnetic ones included. The values in HSE06-D3(BJ), rev-vdW-DF2, RPBE and ωB97M-V are such single points on r²SCAN+rVV10's structures, and not those methods' own minima or saddles. RPBE has no dispersion term, so can put a state that dispersion binds, as it does a large adsorbed molecule, far too high.", "search": "Each changed surface was searched with the potential PET-MAD-S 1.6, learned from r²SCAN without spin, with D3(BJ) added, in 144 to 480 relaxations from random starts, short hot dynamics, ligands placed anew and hops of anions. Only forms in which every ligand is whole and bonded to the reacting atom, and no other metal atom has moved by over 1.6 Å, were counted. Those counts include a deeper search, from new starts and with more moves of anions, for the surface with 2 NMe₂ on its Cd atom and 2 F fewer and the surface without its Cd atom and 2 F. The vacancy was also searched without the limit on moves, which gained 0.1 eV at most. Molecules' shapes and spins were searched with the learned potential OrbMol-v2. DFT relaxed the lowest one or few of each, and its own lowest is given. A lower form may exist.", "crystal": "The bulk crystal is CdF₂ in the space group Fm-3m, relaxed in r²SCAN+rVV10, with a 7×7×7 mesh of k-points."}, "known_errors": ["This sort missed our check against the temperatures at which chlorosilanes and TiCl₄ begin to etch fluoride powders, which tests only an order. Over 17 cases, the energy of an atom's whole removal from one flat face in r²SCAN+rVV10 put 28 of 38 like pairs (74%) in the measured order, where the mark was 75% and chance gives 50%. Those cases rest on seven slabs, and no other ligand or sort of surface was tested.", "A search with twice the effort and another seed led DFT to a form of one of the changed surfaces over 0.1 eV lower in 11 of 46 repeated cases (by up to 1.33 eV). Those repeats were made without any deeper search. On halides, slabs with 1.5 to 2.1 times the atoms changed 12 cases' energies by 0.076 eV on average (2.1% of their mean size), and by at most 0.22. VASP, on the same structures and where it found the same total moments, changed 26 cases' energies by 0.035 eV on average (1.3% of their mean size), and by at most 0.18. A finer k-mesh changed 24 cases' energies by 0.007 eV on average (0.2% of their mean size), and by at most 0.08.", "With two or more ligands on the atom, one search alone can miss a far lower form. ", "Molecules and crystals passed our check of the changes between like cases, against measured or tabulated enthalpies, which include the vibrations that these energies lack. r²SCAN+rVV10's mean errors, with their shares of the enthalpies' mean size, were 0.17 eV (5%) for 19 sublimations of halides, 0.10 eV (9%) for 13 gaseous dimers and adducts, 0.31 eV (33%) for 9 gas reactions that each exchange two to four F for Cl (half of it from InF₃ alone) and 0.33 eV (35%) for 4 reactions that form gaseous acetylacetonates. In the first two groups its values mostly lie above the enthalpies. On r²SCAN+rVV10's structures the four shares were 4, 8, 50 and 52% in HSE06-D3(BJ); 11, 10, 39 and 46% in rev-vdW-DF2; 43, 42, 41 and 53% in RPBE; 4, 5, 35 and 24% in ωB97M-V.", "Energies are electronic ones, extrapolated to no smearing, with no zero-point, thermal or entropy terms and no spin–orbit coupling. They hold for this slab and coverage, and the slab's size wasn't varied for this case.", "These are differences between minima. No barrier was calculated, nor any decomposition of the ligands, and each gas is the one written molecule, though some would condense or form larger ones."], "values": [{"quantity": "energy to take up the last ligand from its acid", "definition": "[the surface with 1 NMe₂ on its Cd atom and 1 F fewer] + HNMe₂ → [the surface with 2 NMe₂ on its Cd atom and 2 F fewer] + HF", "eV": {"r²SCAN+rVV10": 1.14, "HSE06-D3(BJ)": 1.04, "rev-vdW-DF2": 1.01, "RPBE": 1.61}, "agreement": "The 3 methods with dispersion agree on the sign, and span 0.13 eV, or 11% of r²SCAN+rVV10's value. RPBE, without dispersion, has the same sign as r²SCAN+rVV10."}, {"quantity": "energy for the atom to leave with its ligands", "definition": "[the surface with 2 NMe₂ on its Cd atom and 2 F fewer] → [the surface without its Cd atom and 2 F] + Cd(NMe₂)₂", "eV": {"r²SCAN+rVV10": 3.98, "HSE06-D3(BJ)": 3.51, "rev-vdW-DF2": 3.1, "RPBE": 0.8}, "agreement": "The 3 methods with dispersion agree on the sign, and span 0.88 eV, or 22% of r²SCAN+rVV10's value. RPBE, without dispersion, has the same sign as r²SCAN+rVV10."}, {"quantity": "energy for the atom to leave as its plain halide", "definition": "[the starting surface] → [the surface without its Cd atom and 2 F] + CdF₂", "eV": {"r²SCAN+rVV10": 4.79, "HSE06-D3(BJ)": 4.23, "rev-vdW-DF2": 3.79, "RPBE": 2.42, "ωB97M-V": 4.73}, "agreement": "The 4 methods with dispersion agree on the sign, and span 1.00 eV, or 21% of r²SCAN+rVV10's value. RPBE, without dispersion, has the same sign as r²SCAN+rVV10."}, {"quantity": "energy of the whole removal from this site", "definition": "[the starting surface] + 2 HNMe₂ → [the surface without its Cd atom and 2 F] + Cd(NMe₂)₂ + 2 HF", "eV": {"r²SCAN+rVV10": 6.11, "HSE06-D3(BJ)": 5.44, "rev-vdW-DF2": 4.98, "RPBE": 3.87, "ωB97M-V": 6.09}, "agreement": "The 4 methods with dispersion agree on the sign, and span 1.13 eV, or 18% of r²SCAN+rVV10's value. RPBE, without dispersion, has the same sign as r²SCAN+rVV10."}, {"quantity": "energy of the whole removal from the bulk crystal", "definition": "[one Cd atom's share of the bulk crystal] + 2 HNMe₂ → Cd(NMe₂)₂ + 2 HF", "eV": {"r²SCAN+rVV10": 4.64, "HSE06-D3(BJ)": 4.17, "rev-vdW-DF2": 3.72, "RPBE": 2.96, "ωB97M-V": 4.57}, "agreement": "The 4 methods with dispersion agree on the sign, and span 0.92 eV, or 20% of r²SCAN+rVV10's value. RPBE, without dispersion, has the same sign as r²SCAN+rVV10."}, {"quantity": "energy to take up the last ligand from another reagent", "definition": "[the surface with 1 NMe₂ on its Cd atom and 1 F fewer] + Ga(NMe₂)₃ → [the surface with 2 NMe₂ on its Cd atom and 2 F fewer] + GaF(NMe₂)₂", "eV": {"r²SCAN+rVV10": 0.41, "HSE06-D3(BJ)": 0.35, "rev-vdW-DF2": 0.32, "RPBE": 0.7}, "agreement": "The 3 methods with dispersion agree on the sign, and span 0.09 eV, or 22% of r²SCAN+rVV10's value. RPBE, without dispersion, has the same sign as r²SCAN+rVV10."}, {"quantity": "energy of the whole removal from this site by that reagent", "definition": "[the starting surface] + 2 Ga(NMe₂)₃ → [the surface without its Cd atom and 2 F] + Cd(NMe₂)₂ + 2 GaF(NMe₂)₂", "eV": {"r²SCAN+rVV10": 4.64, "HSE06-D3(BJ)": 4.08, "rev-vdW-DF2": 3.59, "RPBE": 2.05, "ωB97M-V": 4.69}, "agreement": "The 4 methods with dispersion agree on the sign, and span 1.10 eV, or 24% of r²SCAN+rVV10's value. RPBE, without dispersion, has the same sign as r²SCAN+rVV10."}], "notes": ["In the search for the surface with 1 NMe₂ on its Cd atom and 1 F fewer, the learned potential met a form 1.32 eV below its own lowest, in which a ligand broke up or bonded to another atom than a metal's, and which DFT didn't calculate. That form was passed over, so the state may be metastable.", "In the search for the surface with 2 NMe₂ on its Cd atom and 2 F fewer, the learned potential met a form 2.27 eV below its own lowest, in which a ligand broke up or bonded to another atom than a metal's, and which DFT didn't calculate. That form was passed over, so the state may be metastable."], "states": {"about": "All of these are r²SCAN+rVV10's, unless a key names another method. An atom's number is its place in the cell, and a bonded neighbour is any atom within about 1.3 times the sum of the covalent radii. A slab's gap and edges are those of the whole thin slab at its k-points, surface states and underside included, so they aren't the material's own. Where a molecule has no bound empty level, its LUMO is a state of its box. The dipole is the whole cell's, and is positive where its positive end is on top. Numbers differ from state to state. Positions are those of the reacting atom, its ligands and their bonded neighbours, or of the atoms around a vacancy, with the vacuum along +z.", "each": [{"state": "the starting surface", "formula": "Cd₃₆F₇₂", "bonded_neighbours_Å": {"Cd30": "F82 2.32, F85 2.32, F83 2.33, F94 2.33, F49 2.33, F80 2.33, F92 2.33"}, "bonds_that_tie_it_to_the_surface_Å": {"Cd30": [2.32, 2.32, 2.33, 2.33, 2.33, 2.33, 2.33]}, "bader_charges_e": {"Cd30": 1.53}, "gap_eV": {"r²SCAN+rVV10": 3.99, "HSE06-D3(BJ)": 5.39}, "band_edges_from_the_vacuum_eV": {"r²SCAN+rVV10": {"highest_filled": -8.62, "lowest_empty": -4.63}, "HSE06-D3(BJ)": {"highest_filled": -9.58, "lowest_empty": -4.19}}, "dipole_e_Å": 0.01, "positions_Å": "Cd30 3.29 5.69 13.00; F49 1.09 5.69 12.21; F80 3.29 5.69 10.67; F82 4.38 3.79 12.22; F83 4.38 7.59 12.22; F85 2.19 7.59 13.78; F92 2.18 3.79 13.78; F94 5.47 5.69 13.78"}, {"state": "the surface with 1 NMe₂ on its Cd atom and 1 F fewer", "formula": "Cd₃₆C₂H₆NF₇₁", "other_starts_relaxed_by_dft_lie_higher_by_eV": [0.0, 0.0, 0.0], "bonded_neighbours_Å": {"Cd30": "N108 2.28, F49 2.32, F83 2.38, F80 2.39, F85 2.40, F82 2.41, F92 2.42"}, "bonds_that_tie_it_to_the_surface_Å": {"Cd30": [2.32, 2.38, 2.39, 2.4, 2.41, 2.42]}, "ligands'_bonds_to_metal_atoms_Å": ["NMe₂: N108–Cd30 2.28, N108–Cd31 2.31"], "rise_from_its_starting_place_Å": 0.13, "bader_charges_e": {"Cd30": 1.41, "N108": -1.09, "sum over the ligands": -0.44}, "gap_eV": {"r²SCAN+rVV10": 1.5, "HSE06-D3(BJ)": 2.53}, "dipole_e_Å": 0.22}, {"state": "the surface with 2 NMe₂ on its Cd atom and 2 F fewer", "formula": "Cd₃₆C₄H₁₂N₂F₇₀", "other_starts_relaxed_by_dft_lie_higher_by_eV": [0.0], "bonded_neighbours_Å": {"Cd30": "N107 2.34, N116 2.37, F49 2.40, F85 2.40, F83 2.43, F82 2.48, F80 2.54"}, "bonds_that_tie_it_to_the_surface_Å": {"Cd30": [2.4, 2.4, 2.43, 2.48, 2.54]}, "ligands'_bonds_to_metal_atoms_Å": ["NMe₂: N107–Cd30 2.34, N107–Cd31 2.29", "NMe₂: N116–Cd23 2.25, N116–Cd30 2.37"], "rise_from_its_starting_place_Å": 0.31, "bader_charges_e": {"Cd30": 1.34, "N107": -1.09, "N116": -1.09, "sum over the ligands": -0.94}, "gap_eV": {"r²SCAN+rVV10": 1.09, "HSE06-D3(BJ)": 2.1}, "band_edges_from_the_vacuum_eV": {"r²SCAN+rVV10": {"highest_filled": -5.27, "lowest_empty": -4.17}, "HSE06-D3(BJ)": {"highest_filled": -5.86, "lowest_empty": -3.76}}, "dipole_e_Å": 0.35, "positions_Å": "Cd23 0.02 3.91 13.12; Cd30 3.21 5.78 13.30; Cd31 6.44 7.59 13.10; Cd35 6.68 3.57 12.91; F49 1.08 5.84 12.19; F80 3.32 5.62 10.77; F82 4.39 3.76 12.49; F83 4.26 7.66 12.18; F85 2.07 7.81 13.86; N107 5.13 6.35 14.51; C108 4.75 7.28 15.58; C109 5.78 5.20 15.15; H110 4.22 8.14 15.18; H111 5.63 7.66 16.13; H112 4.10 6.79 16.32; H113 5.58 4.27 14.59; H114 5.35 4.99 16.14; H115 6.86 5.32 15.29; N116 1.72 4.38 14.51; C117 1.29 5.29 15.59; C118 2.28 3.20 15.17; H119 0.90 6.22 15.18; H120 2.12 5.55 16.25; H121 0.50 4.84 16.20; H122 1.70 2.93 16.07; H123 3.32 3.33 15.50; H124 2.19 2.30 14.55"}, {"state": "HNMe₂", "formula": "C₂H₇N", "bonded_neighbours_Å": {"H1": "N2 1.01"}, "bader_charges_e": {"H1": 0.34, "N2": -1.03}}, {"state": "HF", "formula": "HF", "bonded_neighbours_Å": {"H1": "F2 0.92"}, "bader_charges_e": {"H1": 0.72, "F2": -0.72}}, {"state": "the surface without its Cd atom and 2 F", "formula": "Cd₃₅F₇₀", "other_starts_relaxed_by_dft_lie_higher_by_eV": [0.18, 0.27], "bonded_neighbours_Å": {"F79": "Cd29 2.22, Cd6 2.25, Cd28 2.25", "F82": "Cd30 2.22, Cd7 2.22, Cd29 2.38", "F48": "Cd24 2.19, Cd23 2.25, Cd6 2.33", "F81": "Cd34 2.19, Cd32 2.25, Cd28 2.33", "F90": "Cd32 2.18, Cd23 2.18", "Cd23": "F90 2.18, F48 2.25, F88 2.33, F73 2.34, F49 2.37, F78 2.39", "Cd32": "F90 2.18, F81 2.25, F93 2.33, F83 2.34, F80 2.37, F78 2.39", "Cd7": "F82 2.22, F44 2.24, F71 2.24, F86 2.27, F45 2.28, F91 2.31"}, "gap_eV": {"r²SCAN+rVV10": 3.49, "HSE06-D3(BJ)": 4.94}, "dipole_e_Å": 0.08, "positions_Å": "Cd7 3.45 9.62 12.95; Cd23 0.04 3.79 13.03; Cd32 3.27 1.93 13.03; F48 0.89 5.75 12.31; F79 3.29 5.69 10.60; F81 4.53 3.65 12.31; F82 4.47 7.74 12.34; F90 1.91 3.31 14.03"}, {"state": "Cd(NMe₂)₂", "formula": "CdC₄H₁₂N₂", "bonded_neighbours_Å": {"Cd1": "N11 2.01, N2 2.01"}, "bader_charges_e": {"Cd1": 0.96, "N2": -1.13, "N11": -1.14}, "homo_lumo_gap_eV": {"r²SCAN+rVV10": 3.28, "HSE06-D3(BJ)": 4.04}, "positions_Å": "Cd1 8.08 8.19 10.14; N2 7.48 8.46 12.03; C3 7.78 9.71 12.70; C4 7.52 7.35 12.96; H5 7.73 10.55 12.00; H6 8.77 9.72 13.18; H7 7.04 9.90 13.49; H8 7.26 6.41 12.46; H9 6.78 7.50 13.76; H10 8.49 7.22 13.46; N11 8.47 8.14 8.17; C12 7.50 7.57 7.27; C13 9.82 7.88 7.71; H14 6.48 7.78 7.61; H15 7.59 6.48 7.14; H16 7.61 8.02 6.27; H17 10.56 8.34 8.38; H18 9.97 8.33 6.72; H19 10.06 6.81 7.62"}, {"state": "CdF₂", "formula": "CdF₂", "bonded_neighbours_Å": {"Cd1": "F3 1.92, F2 1.92"}, "bader_charges_e": {"Cd1": 1.34, "F3": -0.67}}, {"state": "Ga(NMe₂)₃", "formula": "GaC₆H₁₈N₃", "bonded_neighbours_Å": {"Ga1": "N11 1.81, N20 1.81, N2 1.81"}, "bader_charges_e": {"Ga1": 1.65, "N20": -1.27}}, {"state": "GaF(NMe₂)₂", "formula": "GaC₄H₁₂N₂F", "bonded_neighbours_Å": {"Ga1": "F2 1.76, N3 1.79, N12 1.79"}, "bader_charges_e": {"Ga1": 1.75, "F2": -0.75, "N12": -1.28}}]}, "run_times": ["r²SCAN+rVV10 relaxation in our DFT code, with the learned potential PET-MAD choosing the steps, 13 runs (105 to 124 atoms): 30 to 285 s each on 16 vCPUs (AMD EPYC, Intel Xeon).", "r²SCAN+rVV10 single point in our DFT code, with a search for lower electronic states, 13 runs (105 to 124 atoms): 50 to 191 s each on 16 vCPUs (AMD EPYC, Intel Xeon, Intel Xeon 6975P-C).", "search for low forms with the learned potential PET-MAD and D3(BJ), 7 runs (105 to 124 atoms): 1,547 to 3,679 s each on 16 vCPUs (AMD EPYC, Intel Xeon).", "search for low forms with the learned potential PET-MAD and D3(BJ) (108 atoms): 2,340 s on 32 vCPUs (AMD EPYC).", "rev-vdW-DF2 single point in our DFT code, with a search for lower electronic states, 5 runs (105 to 124 atoms): 38 to 445 s each on 16 vCPUs (AMD EPYC, Intel Xeon).", "RPBE single point in our DFT code, with a search for lower electronic states, 5 runs (105 to 124 atoms): 29 to 61 s each on 16 vCPUs (AMD EPYC).", "HSE06-D3(BJ) single point in our DFT code, with a search for lower electronic states, 3 runs (105 to 108 atoms): 15 to 16 s each on one H200.", "ωB97M-V single point in our DFT code, with a search for lower electronic states, 3 runs (105 to 108 atoms): 32 to 40 s each on one H200.", "HSE06-D3(BJ) single point in our DFT code, with a search for lower electronic states, 2 runs (116 to 124 atoms): 18 to 21 s each on one H100.", "ωB97M-V single point in our DFT code, with a search for lower electronic states (116 atoms): 47 s on one H100.", "search for a molecule's low forms with the learned potential OrbMol-v2, 6 runs (2 to 28 atoms): 15 to 105 s each on 8 vCPUs (AMD EPYC, Intel Xeon).", "r²SCAN+rVV10 relaxation of a molecule in our DFT code, with the learned potential OrbMol-v2 choosing the steps, 6 runs (2 to 28 atoms): 12 to 39 s each on 16 vCPUs (AMD EPYC).", "r²SCAN+rVV10 single point of a molecule in our DFT code, with a search for lower electronic states, 4 runs (2 to 19 atoms): 32 to 88 s each on 8 vCPUs (AMD EPYC).", "rev-vdW-DF2 single point of a molecule in our DFT code, with a search for lower electronic states, 4 runs (2 to 19 atoms): 18 to 62 s each on 8 vCPUs (AMD EPYC).", "RPBE single point of a molecule in our DFT code, with a search for lower electronic states, 4 runs (2 to 19 atoms): 9 to 39 s each on 8 vCPUs (AMD EPYC).", "HSE06-D3(BJ) single point of a molecule in our DFT code, with a search for lower electronic states, 3 runs (2 to 10 atoms): 19 to 29 s each on 8 vCPUs (AMD EPYC).", "ωB97M-V single point of a molecule in our DFT code, with a search for lower electronic states, 3 runs (2 to 10 atoms): 61 to 83 s each on 8 vCPUs (AMD EPYC).", "HSE06-D3(BJ) single point of a molecule in our DFT code, with a search for lower electronic states (19 atoms): 13 s on one H100.", "ωB97M-V single point of a molecule in our DFT code, with a search for lower electronic states (19 atoms): 21 s on one H100.", "r²SCAN+rVV10 single point of a molecule in our DFT code, with a search for lower electronic states, 2 runs (20 to 28 atoms): 36 to 44 s each on 16 vCPUs (AMD EPYC).", "rev-vdW-DF2 single point of a molecule in our DFT code, with a search for lower electronic states, 2 runs (20 to 28 atoms): 24 s each on 16 vCPUs (AMD EPYC).", "RPBE single point of a molecule in our DFT code, with a search for lower electronic states, 2 runs (20 to 28 atoms): 15 to 16 s each on 16 vCPUs (AMD EPYC).", "HSE06-D3(BJ) single point of a molecule in our DFT code, with a search for lower electronic states, 2 runs (20 to 28 atoms): 13 to 15 s each on one H200.", "ωB97M-V single point of a molecule in our DFT code, with a search for lower electronic states, 2 runs (20 to 28 atoms): 17 to 29 s each on one H200.", "r²SCAN+rVV10 single point of the bulk crystal in our DFT code, with a search for lower electronic states (3 atoms): 3 s on 16 vCPUs (AMD EPYC).", "rev-vdW-DF2 single point of the bulk crystal in our DFT code, with a search for lower electronic states (3 atoms): 5 s on 16 vCPUs (AMD EPYC).", "RPBE single point of the bulk crystal in our DFT code, with a search for lower electronic states (3 atoms): 4 s on 16 vCPUs (AMD EPYC).", "HSE06-D3(BJ) single point of the bulk crystal in our DFT code, with a search for lower electronic states (3 atoms): 40 s on 16 vCPUs (AMD EPYC).", "ωB97M-V single point of the bulk crystal in our DFT code, with a search for lower electronic states (3 atoms): 17 s on one H200."]}